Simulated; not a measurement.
{"defect": "a vacancy of As", "place": "3.5 Å into the GaAs from interface 1, the (001) interface of GaAs under Al₀.₂₅Ga₀.₇₅As", "stack": "Al₀.₂₅Ga₀.₇₅As on GaAs(001)", "series": ["the As vacancy in a stack of Al₀.₂₅Ga₀.₇₅As on GaAs(001), by its depth at interface 1, the (001) interface of GaAs under Al₀.₂₅Ga₀.₇₅As"], "model": "The clean cell has 192 atoms and is 11.3 × 11.3 Å in the plane. It repeats 18 Å of GaAs and 16 Å of Al₀.₂₅Ga₀.₇₅As, with no vacuum. The cell is a coherent (001) superlattice of 18 Å of GaAs and 16 Å of Al₀.₂₅Ga₀.₇₅As, with GaAs's r²SCAN lattice constant in the plane (a = 5.668 Å). An alloy is ordered, so that each site's four neighbours have their sublattice's mean composition, and its band edges differ somewhat from a random one's. The alloy's cation planes are in turn pure Ga and half Al, so its nearest Al lies 3.5 Å from interface 1 and 0.7 Å from interface 2. It was built from the ideal lattices, and r²SCAN relaxed its atoms and its period.", "method": "Plane-wave PAW DFT in our DFT code, with waves that fade out about a cutoff of 510 eV and end at 561, the one k-point (¼, ¼, ¼) and 0.01 eV of Gaussian smearing. The meta-GGA r²SCAN and the screened hybrid HSE06 each relaxed all the atoms, at a fixed lattice. The learned potential PET-MAD, which knows no charge, relaxed 70 starts near this site and proposed 32 forms. Rough neutral single points, and then the relaxed states' orbitals, suggested which charges could be stable with the Fermi level between about -0.2 and 1.5 eV on HSE06's scale below. No charge past ±4 was tried, nor past ±2 in a cell that differs from the clean one only by an O atom or an added H. r²SCAN relaxed the likeliest forms, and some that were built by rule, with the charge +3, +2, +1, 0, −1, −2, −3 or −4. In each charge that it held, it also relaxed any new form among the lowest two that another learned potential found from those forms and 32 or more distortions. That search had two rounds, whose starts and forms are counted together, repeats included. The second had more and other distortions, and handed up to twice as many forms to r²SCAN. HSE06 relaxed the lowest of them and further starts, with the charge +3, +2, +1, 0, −1, −2 or −3. Each charge's lowest state was then solved again, in every functional, with a free spin and a search for lower electronic states. A charge counts only if it stays at the defect. Its periodic images are removed by this study's own solution of Komsa and Pasquarello's model, with a Gaussian charge and a fitted dipole between layers of calculated permittivity, lined up at the far atoms. As a check, HSE06 relaxed each state again in a cell of twice the area, without that search. A layer's band edges are calculated apart, in the same functional on a k-mesh, and lined up by the potential at its inner atoms. They are the bulk material's, and lack a thin layer's confinement, though a monolayer's are those of the lone sheet. A crystal's have r²SCAN's shift from spin–orbit coupling, which nothing else has, and a glass's lie in the tails of its bands. No energy has vibrations or temperature.", "known_errors": "Against 10 measured levels of dangling bonds at Si and SiC under SiO₂, HSE06 was 0.58 eV off on average (28% of the gap). That failed our check, as it did no better between like cases than predicting no change. On Si its +1/0 levels were on average 0.31 eV too low (28%), and its 0/−1 levels 0.13 eV too high (12%). On SiC those of a C adatom over a second-layer C, which may not be the measured centre, were 2.01 eV too high (62%). Against 46 measured levels of main-group defects in bulk crystals, placed in the middle of such stacks' channels, HSE06 gave a value for 43, and was 0.13 eV off on average (7% of the gap). That missed our marks, but beat predicting no change between like cases. Against 24 measured levels of transition metals placed likewise, HSE06 was 0.18 eV off on average (13% of the gap). That passed our check. Against 7 measured valence offsets of heterojunctions, HSE06 was 0.12 eV off on average (23% of their size). That missed our marks, but beat predicting no change between like cases. HSE06's isotropic hyperfine couplings were a median of 22% from 9 measured ones. That missed our marks, but beat predicting no change between like cases. A 4×4 k-mesh moved r²SCAN's formation energies of seven defects by up to 0.03 eV (about 1%) in a stack on Si that is 12 Å wide, and a Si vacancy's by 0.18 eV (about 5%) in one of 11 Å. The search for forms had one round unless the method says two, and it can miss a lower one, above all in a glass. After one round, a harder search put some charge over 0.1 eV lower in r²SCAN in 18 of 70 random defects, by 0.55 eV on average (19% of those formation energies) and up to 1.3. After two, a third round did so in 8 of 50 others, by 0.47 eV on average (23% of those formation energies) and up to 1.0. A state with fewer than two unpaired electrons had our DFT code's light search for lower electronic states, and its standard one lowered none of 180 such states. In 139 defects, VASP's r²SCAN levels on the same structures differed by 0.02 eV on average (0.8% of the first layer's HSE06 gap).", "notes": ["In HSE06's charge −2 and −3 a neighbouring Ga has moved into the vacant site and left its own, which makes another defect. So a level between such a charge and another joins two different defects.", "A cell of twice the area moves HSE06's energy of charge −2 by +0.25 eV and −3 by +0.22 eV, so the values aren't converged to better than that.", "At a level outside the gap of GaAs, one of the two charges would in time give its carrier to those bands. It stays at the defect here, since this thin cell's gap is wider or its own atoms hold it."], "conventions": "Edges, levels and orbitals count from each functional's own valence edge of GaAs, where that layer comes nearest to the defect. A formation energy has the Fermi level there, and exchanges atoms with grey As. A solid element has its r²SCAN structure, with rVV10 for As, a dense k-mesh, and no spin unless it's Cr, Mn, Fe, Co or Ni. Atoms keep their numbers in the clean stack. The near atoms' places count from the defect's centre, with z across the layers. Each is at its periodic image nearest that, so a bond may cross the cell's edge. An IAO charge is an atom's charge in our DFT code's intrinsic atomic orbitals. A distortion includes any shift of whole layers against each other, which so small a cell can exaggerate.", "the_site_in_the_clean_stack_in_HSE06": {"atoms": [{"atom": "As82", "bonds_angstrom": ["Ga 2.454", "Ga 2.455", "Ga 2.455", "Ga 2.455"], "bond_angles_degrees": [109.4, 109.4, 109.5, 109.5, 109.5, 109.5], "iao_charge": -0.08}], "distances_between_its_neighbours_angstrom": [4.01, 4.01, 4.01, 4.01, 4.01, 4.01]}, "band_edges_eV": {"HSE06": {"GaAs": {"valence": 0.0, "conduction": 1.25}, "Al₀.₂₅Ga₀.₇₅As": {"valence": -0.14, "conduction": 1.43}}, "HISS": {"GaAs": {"valence": 0.0, "conduction": 1.62}, "Al₀.₂₅Ga₀.₇₅As": {"valence": -0.15, "conduction": 1.8}}, "TASK": {"GaAs": {"valence": 0.0, "conduction": 1.56}, "Al₀.₂₅Ga₀.₇₅As": {"valence": -0.16, "conduction": 1.76}}, "r²SCAN": {"GaAs": {"valence": 0.0, "conduction": 0.85}, "Al₀.₂₅Ga₀.₇₅As": {"valence": -0.14, "conduction": 1.06}}, "G₀W₀ from HSE06, in the bulk crystal, on HSE06's scale, with no like correction to the defect's levels": {"known_error": "G₀W₀'s edges aren't shown to be better than the hybrids'. It has no vertex terms or vibrations, its gap of Si is 1.41 eV, or 26% over the 1.12 measured at room temperature, and a start from r²SCAN made seven crystals' gaps 6 to 15% narrower.", "GaAs": {"valence": -0.58, "conduction": 0.91}, "Al₀.₂₅Ga₀.₇₅As": {"valence": -0.73, "conduction": 1.11}}}, "lowest held charges as the Fermi level rises through the gap of GaAs": {"HSE06": ["+1", "−1", "−3"], "HISS": ["+3", "+1", "−1", "−3"], "TASK": ["+1", "−1", "−3"], "r²SCAN": ["+1", "−1", "−3"]}, "charge_transition_levels": [{"charges": "+3/+2", "eV": {"HSE06": 0.09, "HISS": 0.27, "TASK": -0.06, "r²SCAN": -0.16}, "against GaAs": {"in the gap": ["HSE06", "HISS"], "under the valence edge": ["TASK", "r²SCAN"]}, "in_HSE06": {"both_charges_can_be_the_lowest": false, "mass_weighted_distortion_angstrom_root_u": 5.2, "from the edges of GaAs, eV": {"over_valence": 0.09, "under_conduction": 1.16}, "from the edges of Al₀.₂₅Ga₀.₇₅As, eV": {"over_valence": 0.23, "under_conduction": 1.34}, "at the fixed atoms of charge +3": {"vertical_level_eV": 0.42, "relaxation_energy_eV": 0.33}, "eV in a cell of twice the area": 0.12}}, {"charges": "+3/+1", "eV": {"HSE06": -0.07, "HISS": 0.17, "TASK": -0.22, "r²SCAN": -0.28}, "against GaAs": {"under the valence edge": ["HSE06", "TASK", "r²SCAN"], "in the gap": ["HISS"]}, "in_HSE06": {"both_charges_can_be_the_lowest": true, "mass_weighted_distortion_angstrom_root_u": 14.6, "from the edges of GaAs, eV": {"over_valence": -0.07, "under_conduction": 1.32}, "from the edges of Al₀.₂₅Ga₀.₇₅As, eV": {"over_valence": 0.07, "under_conduction": 1.5}, "eV in a cell of twice the area": -0.05}}, {"charges": "+2/+1", "eV": {"HSE06": -0.23, "HISS": 0.07, "TASK": -0.39, "r²SCAN": -0.4}, "against GaAs": {"under the valence edge": ["HSE06", "TASK", "r²SCAN"], "in the gap": ["HISS"]}, "in_HSE06": {"both_charges_can_be_the_lowest": false, "mass_weighted_distortion_angstrom_root_u": 11.6, "from the edges of GaAs, eV": {"over_valence": -0.23, "under_conduction": 1.48}, "from the edges of Al₀.₂₅Ga₀.₇₅As, eV": {"over_valence": -0.09, "under_conduction": 1.67}, "at the fixed atoms of charge +2": {"vertical_level_eV": 0.4, "relaxation_energy_eV": 0.63}, "eV in a cell of twice the area": -0.22}}, {"charges": "+1/0", "eV": {"HSE06": 0.75, "HISS": 1.01, "TASK": 0.68, "r²SCAN": 0.48}, "against GaAs": {"in the gap": ["HSE06", "HISS", "TASK", "r²SCAN"]}, "in_HSE06": {"both_charges_can_be_the_lowest": false, "from the edges of GaAs, eV": {"over_valence": 0.75, "under_conduction": 0.5}, "from the edges of Al₀.₂₅Ga₀.₇₅As, eV": {"over_valence": 0.89, "under_conduction": 0.68}, "at the fixed atoms of charge +1": {"vertical_level_eV": 1.15, "relaxation_energy_eV": 0.4}, "at the fixed atoms of charge 0": {"vertical_level_eV": 0.37, "relaxation_energy_eV": 0.38}, "eV in a cell of twice the area": 0.83}}, {"charges": "+1/−1", "eV": {"HSE06": 0.68, "HISS": 0.96, "TASK": 0.63, "r²SCAN": 0.45}, "against GaAs": {"in the gap": ["HSE06", "HISS", "TASK", "r²SCAN"]}, "in_HSE06": {"both_charges_can_be_the_lowest": true, "mass_weighted_distortion_angstrom_root_u": 16.5, "note": "The two charges differ in their bonds, so the distortion and any relaxation energy include that rebonding, which may have a barrier.", "from the edges of GaAs, eV": {"over_valence": 0.68, "under_conduction": 0.57}, "from the edges of Al₀.₂₅Ga₀.₇₅As, eV": {"over_valence": 0.81, "under_conduction": 0.76}, "eV in a cell of twice the area": 0.65}}, {"charges": "0/−1", "eV": {"HSE06": 0.6, "HISS": 0.92, "TASK": 0.58, "r²SCAN": 0.42}, "against GaAs": {"in the gap": ["HSE06", "HISS", "TASK", "r²SCAN"]}, "in_HSE06": {"both_charges_can_be_the_lowest": false, "note": "The two charges differ in their bonds, so the distortion and any relaxation energy include that rebonding, which may have a barrier.", "from the edges of GaAs, eV": {"over_valence": 0.6, "under_conduction": 0.65}, "from the edges of Al₀.₂₅Ga₀.₇₅As, eV": {"over_valence": 0.74, "under_conduction": 0.83}, "at the fixed atoms of charge 0": {"vertical_level_eV": 1.09, "relaxation_energy_eV": 0.49}, "at the fixed atoms of charge −1": {"vertical_level_eV": 0.12, "relaxation_energy_eV": 0.48}, "eV in a cell of twice the area": 0.48}}, {"charges": "−1/−2", "eV": {"HSE06": 1.18, "HISS": 1.26, "TASK": 1.0, "r²SCAN": 0.74}, "against GaAs": {"in the gap": ["HSE06", "HISS", "TASK", "r²SCAN"]}, "in_HSE06": {"both_charges_can_be_the_lowest": false, "note": "The two charges differ in their bonds, so the distortion and any relaxation energy include that rebonding, which may have a barrier.", "from the edges of GaAs, eV": {"over_valence": 1.18, "under_conduction": 0.06}, "from the edges of Al₀.₂₅Ga₀.₇₅As, eV": {"over_valence": 1.32, "under_conduction": 0.25}, "at the fixed atoms of charge −1": {"vertical_level_eV": 1.61, "relaxation_energy_eV": 0.42}, "at the fixed atoms of charge −2": {"vertical_level_eV": 0.39, "relaxation_energy_eV": 0.8}, "eV in a cell of twice the area": 1.44}}, {"charges": "−1/−3", "eV": {"HSE06": 0.95, "HISS": 1.04, "TASK": 0.79, "r²SCAN": 0.62}, "against GaAs": {"in the gap": ["HSE06", "HISS", "TASK", "r²SCAN"]}, "in_HSE06": {"both_charges_can_be_the_lowest": true, "mass_weighted_distortion_angstrom_root_u": 21.5, "note": "The two charges differ in their bonds, so the distortion and any relaxation energy include that rebonding, which may have a barrier.", "from the edges of GaAs, eV": {"over_valence": 0.95, "under_conduction": 0.3}, "from the edges of Al₀.₂₅Ga₀.₇₅As, eV": {"over_valence": 1.09, "under_conduction": 0.48}, "eV in a cell of twice the area": 1.06}}, {"charges": "−2/−3", "eV": {"HSE06": 0.72, "HISS": 0.81, "TASK": 0.57, "r²SCAN": 0.5}, "against GaAs": {"in the gap": ["HSE06", "HISS", "TASK", "r²SCAN"]}, "in_HSE06": {"both_charges_can_be_the_lowest": false, "from the edges of GaAs, eV": {"over_valence": 0.72, "under_conduction": 0.53}, "from the edges of Al₀.₂₅Ga₀.₇₅As, eV": {"over_valence": 0.86, "under_conduction": 0.71}, "at the fixed atoms of charge −2": {"vertical_level_eV": 0.99, "relaxation_energy_eV": 0.27}, "at the fixed atoms of charge −3": {"vertical_level_eV": 0.57, "relaxation_energy_eV": 0.15}, "eV in a cell of twice the area": 0.69}}], "U = E(q+1) + E(q−1) − 2E(q), in eV, by q": {"+2": {"HSE06": -0.32, "HISS": -0.2, "TASK": -0.34, "r²SCAN": -0.24}, "+1": {"HSE06": 0.98, "HISS": 0.94, "TASK": 1.07, "r²SCAN": 0.89}, "0": {"HSE06": -0.15, "HISS": -0.08, "TASK": -0.09, "r²SCAN": -0.07}, "−1": {"HSE06": 0.58, "HISS": 0.34, "TASK": 0.42, "r²SCAN": 0.32}, "−2": {"HSE06": -0.46, "HISS": -0.45, "TASK": -0.42, "r²SCAN": -0.24}}, "charge_states": [{"charge": "+3", "formation_energy_eV": {"HSE06": 3.15, "HISS": 3.0, "r²SCAN": 3.82}, "in_HSE06": {"net_spin_moment_mu_B": 0, "atoms": [{"atom": "Ga89", "bonds_angstrom": {"As97": 2.39, "As104": 2.39, "As87": 2.399}, "bond_angles_degrees": [118.4, 118.5, 118.5], "iao_charge": 0.24, "iao_charge_in_the_clean_stack": 0.08}, {"atom": "Ga74", "bonds_angstrom": {"As66": 2.389, "As72": 2.389, "As88": 2.397}, "bond_angles_degrees": [118.1, 118.6, 118.7], "iao_charge": 0.25, "iao_charge_in_the_clean_stack": 0.08}, {"atom": "Ga77", "bonds_angstrom": {"As65": 2.389, "As70": 2.389, "As85": 2.397}, "bond_angles_degrees": [118.1, 118.7, 118.7], "iao_charge": 0.25, "iao_charge_in_the_clean_stack": 0.08}, {"atom": "Ga94", "bonds_angstrom": {"As98": 2.391, "As102": 2.391, "As86": 2.4}, "bond_angles_degrees": [118.4, 118.4, 118.6], "iao_charge": 0.24, "iao_charge_in_the_clean_stack": 0.08}], "distances_across_the_defect_angstrom": {"Ga89–Ga94": 4.85, "Ga74–Ga77": 4.87, "Ga89–Ga77": 4.89, "Ga89–Ga74": 4.89, "Ga74–Ga94": 4.89, "Ga77–Ga94": 4.89}, "largest_move_of_a_host_atom_angstrom": {"within 5 Å": 0.54, "beyond": 0.07}, "localised_orbitals": [{"eV": 0.44, "spin": "both", "filling": 0.0, "share_on_the_near_atoms": 0.69, "largest_shares": {"Ga94": 0.15, "Ga89": 0.15, "Ga74": 0.11, "Ga77": 0.11}}, {"eV": 1.21, "spin": "both", "filling": 0.0, "share_on_the_near_atoms": 0.57, "largest_shares": {"Ga77": 0.19, "Ga74": 0.19, "Ga75": 0.04, "Ga80": 0.04}}, {"eV": 1.38, "spin": "both", "filling": 0.0, "share_on_the_near_atoms": 0.42, "largest_shares": {"Ga77": 0.08, "Ga74": 0.08, "Ga94": 0.06, "Ga89": 0.05}}], "included_correction_for_periodic_images_eV": 0.35, "near_atoms_angstrom": {"Ga94": [1.71, -1.71, 1.74], "Ga89": [-1.72, 1.72, 1.74], "Ga74": [-1.72, -1.72, -1.74], "Ga77": [1.72, 1.72, -1.73], "As86": [2.85, -2.85, -0.03], "As87": [-2.86, 2.86, -0.04], "As88": [-2.86, -2.86, 0.04], "As85": [2.86, 2.86, 0.04], "As66": [0.04, -2.86, -2.88], "As70": [2.86, -0.04, -2.88], "As72": [-2.86, 0.04, -2.88], "As65": [-0.04, 2.86, -2.88], "As97": [0.04, 2.86, 2.88], "As104": [-2.86, -0.04, 2.88], "As102": [2.86, 0.05, 2.88], "As98": [-0.05, -2.86, 2.88], "Ga62": [1.4, -1.4, -4.34]}}, "change of HSE06's formation energy in a cell of twice the area, eV": -0.01}, {"charge": "+2", "formation_energy_eV": {"HSE06": 3.24, "HISS": 3.27, "r²SCAN": 3.65}, "in_HSE06": {"net_spin_moment_mu_B": 1, "atoms": [{"atom": "Ga89", "bonds_angstrom": {"As97": 2.419, "As104": 2.419, "As87": 2.433}, "bond_angles_degrees": [112.9, 112.9, 113.6], "iao_charge": 0.1, "iao_charge_in_the_clean_stack": 0.08}, {"atom": "Ga74", "bonds_angstrom": {"As72": 2.402, "As66": 2.402, "As88": 2.402}, "bond_angles_degrees": [116.0, 117.0, 117.0], "iao_charge": 0.19, "iao_charge_in_the_clean_stack": 0.08}, {"atom": "Ga77", "bonds_angstrom": {"As65": 2.402, "As70": 2.402, "As85": 2.402}, "bond_angles_degrees": [116.1, 117.0, 117.0], "iao_charge": 0.2, "iao_charge_in_the_clean_stack": 0.08}, {"atom": "Ga94", "bonds_angstrom": {"As102": 2.42, "As98": 2.42, "As86": 2.433}, "bond_angles_degrees": [113.0, 113.0, 113.9], "iao_charge": 0.1, "iao_charge_in_the_clean_stack": 0.08}], "distances_across_the_defect_angstrom": {"Ga89–Ga94": 4.24, "Ga89–Ga74": 4.46, "Ga89–Ga77": 4.46, "Ga74–Ga94": 4.46, "Ga77–Ga94": 4.46, "Ga74–Ga77": 4.64}, "largest_move_of_a_host_atom_angstrom": {"within 5 Å": 0.38, "beyond": 0.05}, "hirshfeld_spins": {"Ga89": 0.21, "Ga94": 0.21, "Ga74": 0.09, "Ga77": 0.08}, "hyperfine_couplings_MHz": [{"atom": "Ga89", "isotope": "Ga-69", "isotropic": 217.4, "principal_values": [176.8, 177.3, 298.1]}, {"atom": "Ga94", "isotope": "Ga-69", "isotropic": 206.6, "principal_values": [166.7, 167.3, 285.7]}, {"atom": "Ga74", "isotope": "Ga-69", "isotropic": 23.0, "principal_values": [9.8, 10.0, 49.3]}, {"atom": "Ga77", "isotope": "Ga-69", "isotropic": 22.5, "principal_values": [9.6, 9.7, 48.1]}], "localised_orbitals": [{"eV": -0.35, "spin": "up", "filling": 1.0, "share_on_the_near_atoms": 0.66, "largest_shares": {"Ga89": 0.17, "Ga94": 0.16, "Ga74": 0.07, "Ga77": 0.07}}, {"eV": 0.4, "spin": "down", "filling": 0.0, "share_on_the_near_atoms": 0.72, "largest_shares": {"Ga89": 0.17, "Ga94": 0.17, "Ga74": 0.1, "Ga77": 0.1}}, {"eV": 1.17, "spin": "up", "filling": 0.0, "share_on_the_near_atoms": 0.6, "largest_shares": {"Ga77": 0.2, "Ga74": 0.19, "Ga75": 0.04, "Ga80": 0.04}}, {"eV": 1.28, "spin": "up", "filling": 0.0, "share_on_the_near_atoms": 0.71, "largest_shares": {"Ga94": 0.23, "Ga89": 0.2, "As86": 0.06, "As87": 0.05}}], "included_correction_for_periodic_images_eV": 0.16, "near_atoms_angstrom": {"Ga89": [-1.5, 1.5, 1.54], "Ga94": [1.5, -1.5, 1.54], "Ga74": [-1.64, -1.64, -1.63], "Ga77": [1.64, 1.64, -1.63], "As86": [2.82, -2.82, -0.01], "As87": [-2.82, 2.82, -0.01], "As97": [0.03, 2.84, 2.85], "As104": [-2.84, -0.03, 2.85], "As102": [2.84, 0.03, 2.86], "As98": [-0.03, -2.84, 2.86], "As66": [0.03, -2.85, -2.86], "As70": [2.85, -0.03, -2.86], "As72": [-2.85, 0.04, -2.86], "As65": [-0.04, 2.85, -2.86], "As88": [-2.86, -2.86, 0.04], "As85": [2.86, 2.86, 0.04], "Ga62": [1.4, -1.4, -4.31]}}, "change of HSE06's formation energy in a cell of twice the area, eV": 0.03}, {"charge": "+1", "formation_energy_eV": {"HSE06": 3.01, "HISS": 3.34, "r²SCAN": 3.25}, "in_HSE06": {"net_spin_moment_mu_B": 0, "atoms": [{"atom": "Ga89", "bonds_angstrom": {"As104": 2.495, "As87": 2.506, "As97": 2.6}, "bond_angles_degrees": [96.9, 97.1, 104.7], "iao_charge": -0.01, "iao_charge_in_the_clean_stack": 0.08}, {"atom": "Ga74", "bonds_angstrom": {"As88": 2.497, "As72": 2.504, "As66": 2.6}, "bond_angles_degrees": [97.3, 97.4, 104.5], "iao_charge": 0.0, "iao_charge_in_the_clean_stack": 0.08}, {"atom": "Ga77", "bonds_angstrom": {"As70": 2.395, "As65": 2.396, "As85": 2.399}, "bond_angles_degrees": [116.7, 117.8, 117.9], "iao_charge": 0.23, "iao_charge_in_the_clean_stack": 0.08}, {"atom": "Ga94", "bonds_angstrom": {"As98": 2.399, "As102": 2.402, "As86": 2.404}, "bond_angles_degrees": [115.3, 117.1, 117.4], "iao_charge": 0.2, "iao_charge_in_the_clean_stack": 0.08}], "distances_across_the_defect_angstrom": {"Ga89–Ga74": 2.95, "Ga74–Ga94": 4.05, "Ga89–Ga94": 4.05, "Ga74–Ga77": 4.12, "Ga89–Ga77": 4.13, "Ga77–Ga94": 4.72}, "largest_move_of_a_host_atom_angstrom": {"within 5 Å": 0.53, "beyond": 0.16}, "localised_orbitals": [{"eV": 1.13, "spin": "both", "filling": 0.0, "share_on_the_near_atoms": 0.6, "largest_shares": {"Ga74": 0.12, "Ga77": 0.12, "Ga89": 0.08, "Ga94": 0.06}}, {"eV": 1.38, "spin": "both", "filling": 0.0, "share_on_the_near_atoms": 0.61, "largest_shares": {"Ga77": 0.15, "Ga89": 0.12, "Ga74": 0.1, "As66": 0.04}}, {"eV": 1.57, "spin": "both", "filling": 0.0, "share_on_the_near_atoms": 0.62, "largest_shares": {"Ga94": 0.27, "Ga77": 0.07, "As98": 0.04}}], "included_correction_for_periodic_images_eV": 0.05, "near_atoms_angstrom": {"Ga74": [-1.35, -1.05, -1.04], "Ga89": [-1.36, 1.03, 1.05], "Ga94": [1.61, -1.66, 1.65], "Ga77": [1.67, 1.7, -1.68], "As97": [-0.07, 2.63, 2.65], "As66": [-0.06, -2.64, -2.65], "As72": [-2.81, 0.03, -2.77], "As88": [-2.8, -2.78, 0.01], "As87": [-2.81, 2.78, -0.01], "As104": [-2.81, -0.03, 2.78], "As102": [2.85, 0.02, 2.85], "As86": [2.85, -2.85, -0.03], "As70": [2.86, -0.02, -2.85], "As85": [2.87, 2.87, 0.03], "As65": [-0.04, 2.88, -2.86], "As98": [-0.05, -2.89, 2.87], "Ga62": [1.36, -1.41, -4.23]}}, "change of HSE06's formation energy in a cell of twice the area, eV": 0.04, "higher_forms_without_the_electronic_search": {"r²SCAN": [{"eV_higher": 0.11, "net_spin_moment_mu_B": 0}]}}, {"charge": "0", "formation_energy_eV": {"HSE06": 3.76, "HISS": 4.34, "r²SCAN": 3.74}, "in_HSE06": {"net_spin_moment_mu_B": 1, "atoms": [{"atom": "Ga89", "bonds_angstrom": {"As87": 2.522, "As104": 2.565, "As97": 2.65}, "bond_angles_degrees": [92.3, 94.9, 100.3], "iao_charge": -0.01, "iao_charge_in_the_clean_stack": 0.08}, {"atom": "Ga74", "bonds_angstrom": {"As88": 2.485, "As72": 2.497, "As66": 2.588}, "bond_angles_degrees": [98.6, 98.6, 106.7], "iao_charge": 0.01, "iao_charge_in_the_clean_stack": 0.08}, {"atom": "Ga77", "bonds_angstrom": {"As85": 2.464, "As65": 2.484, "As70": 2.505}, "bond_angles_degrees": [104.1, 104.3, 107.7], "iao_charge": -0.01, "iao_charge_in_the_clean_stack": 0.08}, {"atom": "Ga94", "bonds_angstrom": {"As86": 2.401, "As102": 2.402, "As98": 2.407}, "bond_angles_degrees": [116.2, 116.5, 117.5], "iao_charge": 0.2, "iao_charge_in_the_clean_stack": 0.08}], "distances_across_the_defect_angstrom": {"Ga89–Ga74": 2.89, "Ga89–Ga77": 3.34, "Ga74–Ga77": 3.67, "Ga89–Ga94": 3.99, "Ga74–Ga94": 4.12, "Ga77–Ga94": 4.21}, "largest_move_of_a_host_atom_angstrom": {"within 5 Å": 0.69, "beyond": 0.19}, "hirshfeld_spins": {"Ga77": 0.31, "Ga74": 0.11, "As85": 0.06, "As65": 0.05}, "hyperfine_couplings_MHz": [{"atom": "Ga77", "isotope": "Ga-69", "isotropic": 1800.9, "principal_values": [1739.7, 1742.8, 1920.3]}, {"atom": "Ga74", "isotope": "Ga-69", "isotropic": 923.9, "principal_values": [902.7, 909.4, 959.6]}, {"atom": "Ga89", "isotope": "Ga-69", "isotropic": -182.4, "principal_values": [-197.5, -186.0, -163.6]}, {"atom": "As88", "isotope": "As-75", "isotropic": 171.7, "principal_values": [159.2, 163.2, 192.7]}], "localised_orbitals": [{"eV": 0.37, "spin": "up", "filling": 1.0, "share_on_the_near_atoms": 0.65, "largest_shares": {"Ga77": 0.24, "Ga74": 0.1, "As85": 0.06, "Ga89": 0.05}}, {"eV": 1.1, "spin": "down", "filling": 0.0, "share_on_the_near_atoms": 0.63, "largest_shares": {"Ga77": 0.19, "Ga74": 0.12, "Ga89": 0.06, "As85": 0.05}}, {"eV": 1.42, "spin": "up", "filling": 0.0, "share_on_the_near_atoms": 0.58, "largest_shares": {"Ga89": 0.13, "Ga74": 0.12, "Ga77": 0.06, "Ga94": 0.04}}, {"eV": 1.55, "spin": "down", "filling": 0.0, "share_on_the_near_atoms": 0.56, "largest_shares": {"Ga89": 0.11, "Ga77": 0.1, "Ga74": 0.1, "As104": 0.04}}], "included_correction_for_periodic_images_eV": 0.0, "near_atoms_angstrom": {"Ga89": [-1.24, 1.01, 0.9], "Ga74": [-1.4, -1.09, -1.08], "Ga77": [1.29, 1.4, -1.25], "Ga94": [1.65, -1.64, 1.63], "As97": [-0.06, 2.63, 2.63], "As66": [-0.06, -2.64, -2.65], "As104": [-2.74, 0.0, 2.72], "As70": [2.77, 0.05, -2.75], "As87": [-2.78, 2.77, -0.03], "As72": [-2.82, 0.04, -2.79], "As88": [-2.83, -2.81, 0.01], "As65": [0.0, 2.84, -2.81], "As85": [2.85, 2.85, 0.0], "As98": [-0.03, -2.88, 2.84], "As102": [2.88, 0.03, 2.84], "As86": [2.87, -2.86, -0.04], "Ga62": [1.39, -1.38, -4.18]}}, "change of HSE06's formation energy in a cell of twice the area, eV": 0.12, "higher_forms_without_the_electronic_search": {"r²SCAN": [{"eV_higher": 0.12, "net_spin_moment_mu_B": 1}, {"eV_higher": 0.21, "net_spin_moment_mu_B": 1}]}}, {"charge": "−1", "formation_energy_eV": {"HSE06": 4.36, "HISS": 5.26, "r²SCAN": 4.16}, "in_HSE06": {"net_spin_moment_mu_B": 0, "atoms": [{"atom": "Ga89", "bonds_angstrom": {"As97": 2.478, "As87": 2.49, "As104": 2.697, "Ga77": 2.791}, "bond_angles_degrees": [94.2, 95.3, 103.2, 103.7, 107.2, 148.9], "iao_charge": 0.03, "iao_charge_in_the_clean_stack": 0.08}, {"atom": "Ga74", "bonds_angstrom": {"As88": 2.474, "As66": 2.492, "As72": 2.682, "Ga94": 2.792}, "bond_angles_degrees": [95.6, 95.6, 102.5, 103.8, 107.3, 148.0], "iao_charge": 0.01, "iao_charge_in_the_clean_stack": 0.08}, {"atom": "Ga77", "bonds_angstrom": {"As85": 2.474, "As65": 2.492, "As70": 2.682, "Ga89": 2.791}, "bond_angles_degrees": [95.6, 95.6, 102.5, 103.8, 107.3, 148.0], "iao_charge": 0.01, "iao_charge_in_the_clean_stack": 0.08}, {"atom": "Ga94", "bonds_angstrom": {"As98": 2.479, "As86": 2.49, "As102": 2.7, "Ga74": 2.792}, "bond_angles_degrees": [94.2, 95.5, 103.1, 103.7, 107.2, 148.8], "iao_charge": 0.03, "iao_charge_in_the_clean_stack": 0.08}], "distances_across_the_defect_angstrom": {"Ga89–Ga77": 2.79, "Ga74–Ga94": 2.79, "Ga89–Ga94": 3.57, "Ga89–Ga74": 3.59, "Ga77–Ga94": 3.59, "Ga74–Ga77": 3.64}, "new_bonds_angstrom": {"Ga74–Ga94": 2.79, "Ga77–Ga89": 2.79}, "largest_move_of_a_host_atom_angstrom": {"within 5 Å": 0.63, "beyond": 0.19}, "localised_orbitals": [{"eV": 0.15, "spin": "both", "filling": 1.0, "share_on_the_near_atoms": 0.56, "largest_shares": {"Ga77": 0.08, "Ga74": 0.08, "Ga89": 0.05, "Ga94": 0.05}}, {"eV": 1.65, "spin": "both", "filling": 0.0, "share_on_the_near_atoms": 0.51, "largest_shares": {"Ga77": 0.1, "Ga89": 0.09, "Ga74": 0.06, "Ga94": 0.05}}, {"eV": 1.68, "spin": "both", "filling": 0.0, "share_on_the_near_atoms": 0.57, "largest_shares": {"Ga94": 0.12, "Ga74": 0.09, "Ga89": 0.07, "Ga77": 0.05}}], "included_correction_for_periodic_images_eV": 0.01, "near_atoms_angstrom": {"Ga89": [-0.97, 1.5, 0.99], "Ga94": [0.96, -1.5, 0.99], "Ga74": [-1.02, -1.5, -0.98], "Ga77": [1.02, 1.51, -0.98], "As104": [-2.61, 0.1, 2.6], "As102": [2.62, -0.1, 2.6], "As72": [-2.62, -0.09, -2.59], "As70": [2.62, 0.09, -2.6], "As86": [2.8, -2.85, -0.02], "As87": [-2.8, 2.85, -0.03], "As66": [0.02, -2.86, -2.79], "As65": [-0.02, 2.86, -2.79], "As97": [0.03, 2.86, 2.8], "As98": [-0.03, -2.87, 2.8], "As88": [-2.83, -2.87, 0.02], "As85": [2.83, 2.87, 0.02], "Ga62": [1.42, -1.39, -4.15]}}, "change of HSE06's formation energy in a cell of twice the area, eV": 0.0, "higher_forms_without_the_electronic_search": {"HSE06": [{"eV_higher": 0.06, "net_spin_moment_mu_B": 0, "new_bonds_angstrom": {"Ga74–Ga94": 2.65, "Ga77–Ga94": 2.65}, "broken_bonds_angstrom": {"Ga94–As98": 2.88, "Ga94–As102": 2.88}}], "r²SCAN": [{"eV_higher": 0.18, "net_spin_moment_mu_B": 0, "new_bonds_angstrom": {"Ga74–Ga77": 2.78}}, {"eV_higher": 0.32, "net_spin_moment_mu_B": 0, "new_bonds_angstrom": {"Ga77–Ga94": 2.62, "Ga89–Ga94": 2.67}, "broken_bonds_angstrom": {"As86–Ga94": 2.97, "Ga94–As98": 2.91}}]}}, {"charge": "−2", "formation_energy_eV": {"HSE06": 5.54, "HISS": 6.53, "r²SCAN": 4.9}, "in_HSE06": {"net_spin_moment_mu_B": 1, "atoms": [{"atom": "Ga89", "bonds_angstrom": {"As104": 2.446, "As97": 2.446, "As87": 2.485, "Ga94": 2.643}, "bond_angles_degrees": [107.8, 107.9, 108.4, 108.4, 111.3, 113.1], "iao_charge": 0.04, "iao_charge_in_the_clean_stack": 0.08}, {"atom": "Ga74", "bonds_angstrom": {"As88": 2.426, "Ga94": 2.476, "As66": 2.481, "As72": 2.515}, "bond_angles_degrees": [104.8, 107.2, 107.3, 111.7, 111.9, 113.6], "iao_charge": -0.02, "iao_charge_in_the_clean_stack": 0.08}, {"atom": "Ga77", "bonds_angstrom": {"As85": 2.426, "Ga94": 2.474, "As70": 2.481, "As65": 2.515}, "bond_angles_degrees": [104.8, 107.2, 107.4, 111.7, 111.9, 113.6], "iao_charge": -0.02, "iao_charge_in_the_clean_stack": 0.08}, {"atom": "Ga94", "bonds_angstrom": {"Ga77": 2.474, "Ga74": 2.476, "Ga89": 2.643}, "bond_angles_degrees": [103.8, 103.9, 111.2], "iao_charge": 0.0, "iao_charge_in_the_clean_stack": 0.08}, {"atom": "As86", "bonds_angstrom": {"Ga78": 2.431, "Ga76": 2.432, "Ga92": 2.473}, "bond_angles_degrees": [101.5, 101.5, 105.1], "iao_charge": -0.14, "iao_charge_in_the_clean_stack": -0.08}, {"atom": "As98", "bonds_angstrom": {"Ga106": 2.431, "Ga90": 2.438, "Ga110": 2.456}, "bond_angles_degrees": [100.4, 101.4, 103.1], "iao_charge": -0.16, "iao_charge_in_the_clean_stack": -0.08}, {"atom": "As102", "bonds_angstrom": {"Ga109": 2.431, "Ga91": 2.438, "Ga108": 2.457}, "bond_angles_degrees": [100.4, 101.5, 103.2], "iao_charge": -0.16, "iao_charge_in_the_clean_stack": -0.08}], "distances_across_the_defect_angstrom": {"Ga77–Ga94": 2.47, "Ga74–Ga94": 2.48, "Ga89–Ga94": 2.64, "Ga89–Ga74": 4.03, "Ga89–Ga77": 4.03, "Ga74–Ga77": 4.08}, "new_bonds_angstrom": {"Ga74–Ga94": 2.48, "Ga77–Ga94": 2.47, "Ga89–Ga94": 2.64}, "broken_bonds_angstrom": {"As86–Ga94": 3.45, "Ga94–As98": 3.47, "Ga94–As102": 3.47}, "largest_move_of_a_host_atom_angstrom": {"within 5 Å": 2.15, "beyond": 0.21}, "hirshfeld_spins": {"Ga94": 0.19, "Ga89": 0.17, "As86": 0.06, "Ga74": 0.05}, "hyperfine_couplings_MHz": [{"atom": "Ga89", "isotope": "Ga-69", "isotropic": 324.9, "principal_values": [267.6, 269.1, 438.1]}, {"atom": "Ga94", "isotope": "Ga-69", "isotropic": -153.0, "principal_values": [-219.6, -218.0, -21.5]}, {"atom": "As86", "isotope": "As-75", "isotropic": 142.3, "principal_values": [120.0, 121.2, 185.7]}, {"atom": "Ga74", "isotope": "Ga-69", "isotropic": 132.8, "principal_values": [118.9, 121.2, 158.2]}], "localised_orbitals": [{"eV": 0.17, "spin": "up", "filling": 1.0, "share_on_the_near_atoms": 0.53, "largest_shares": {"Ga94": 0.09, "As98": 0.09, "As102": 0.09, "Ga77": 0.07}}, {"eV": 0.23, "spin": "down", "filling": 1.0, "share_on_the_near_atoms": 0.56, "largest_shares": {"Ga94": 0.11, "Ga77": 0.08, "Ga74": 0.08, "As98": 0.08}}, {"eV": 0.42, "spin": "up", "filling": 1.0, "share_on_the_near_atoms": 0.57, "largest_shares": {"Ga94": 0.1, "As86": 0.1, "Ga89": 0.09, "As102": 0.03}}, {"eV": 1.0, "spin": "down", "filling": 0.0, "share_on_the_near_atoms": 0.68, "largest_shares": {"Ga94": 0.17, "Ga89": 0.16, "As86": 0.05, "Ga74": 0.05}}, {"eV": 2.15, "spin": "up", "filling": 0.0, "share_on_the_near_atoms": 0.5, "largest_shares": {"Ga94": 0.23, "Ga89": 0.04, "Ga74": 0.04, "Ga77": 0.04}}], "included_correction_for_periodic_images_eV": 0.06, "near_atoms_angstrom": {"Ga94": [0.21, -0.21, 0.14], "Ga77": [1.54, 1.35, -1.25], "Ga74": [-1.35, -1.54, -1.25], "Ga89": [-1.38, 1.38, 1.53], "As98": [0.11, -2.62, 2.63], "As102": [2.62, -0.11, 2.63], "As86": [2.65, -2.65, 0.08], "As72": [-2.75, -0.07, -2.74], "As65": [0.07, 2.75, -2.74], "As87": [-2.78, 2.78, 0.03], "As66": [0.02, -2.89, -2.81], "As70": [2.89, -0.02, -2.81], "As97": [0.03, 2.86, 2.87], "As104": [-2.86, -0.03, 2.87], "As85": [2.91, 2.87, 0.04], "As88": [-2.87, -2.91, 0.04], "Ga62": [1.44, -1.44, -4.19], "Ga106": [-1.37, -1.49, 4.19], "Ga109": [1.49, 1.37, 4.19], "Ga91": [4.2, 1.36, 1.51], "Ga90": [-1.36, -4.2, 1.51], "Ga78": [1.5, -4.23, -1.36], "Ga76": [4.23, -1.5, -1.36], "Ga110": [1.33, -4.13, 4.13], "Ga108": [4.13, -1.33, 4.13], "Ga92": [4.15, -4.15, 1.36]}}, "change of HSE06's formation energy in a cell of twice the area, eV": 0.25, "higher_forms_without_the_electronic_search": {"HSE06": [{"eV_higher": 0.25, "net_spin_moment_mu_B": 1, "new_bonds_angstrom": {"Ga74–Ga94": 2.74}}], "r²SCAN": [{"eV_higher": 0.23, "net_spin_moment_mu_B": 1, "new_bonds_angstrom": {"Ga74–Ga77": 2.41, "Ga74–Ga89": 2.47, "Ga74–Ga94": 2.47}, "broken_bonds_angstrom": {"As66–Ga74": 3.73, "As72–Ga74": 3.73, "Ga74–As88": 3.79}}, {"eV_higher": 0.37, "net_spin_moment_mu_B": 1, "new_bonds_angstrom": {"Ga89–Ga94": 2.79}}]}}, {"charge": "−3", "formation_energy_eV": {"HSE06": 6.26, "HISS": 7.34, "r²SCAN": 5.4}, "in_HSE06": {"net_spin_moment_mu_B": 0, "atoms": [{"atom": "Ga89", "bonds_angstrom": {"Ga94": 2.416, "As97": 2.452, "As104": 2.452, "As87": 2.522}, "bond_angles_degrees": [104.8, 106.1, 106.1, 112.3, 113.3, 113.4], "iao_charge": -0.03, "iao_charge_in_the_clean_stack": 0.08}, {"atom": "Ga74", "bonds_angstrom": {"Ga94": 2.412, "As88": 2.449, "As66": 2.468, "As72": 2.517}, "bond_angles_degrees": [105.3, 106.0, 106.9, 111.2, 112.8, 114.0], "iao_charge": -0.03, "iao_charge_in_the_clean_stack": 0.08}, {"atom": "Ga77", "bonds_angstrom": {"Ga94": 2.413, "As85": 2.449, "As70": 2.468, "As65": 2.517}, "bond_angles_degrees": [105.3, 106.0, 106.9, 111.2, 112.8, 113.9], "iao_charge": -0.03, "iao_charge_in_the_clean_stack": 0.08}, {"atom": "Ga94", "bonds_angstrom": {"Ga74": 2.412, "Ga77": 2.413, "Ga89": 2.416}, "bond_angles_degrees": [112.3, 113.8, 113.9], "iao_charge": -0.04, "iao_charge_in_the_clean_stack": 0.08}, {"atom": "As86", "bonds_angstrom": {"Ga78": 2.427, "Ga76": 2.427, "Ga92": 2.451}, "bond_angles_degrees": [101.1, 101.1, 104.4], "iao_charge": -0.17, "iao_charge_in_the_clean_stack": -0.08}, {"atom": "As98", "bonds_angstrom": {"Ga106": 2.432, "Ga90": 2.442, "Ga110": 2.443}, "bond_angles_degrees": [100.4, 102.2, 102.7], "iao_charge": -0.17, "iao_charge_in_the_clean_stack": -0.08}, {"atom": "As102", "bonds_angstrom": {"Ga109": 2.431, "Ga91": 2.442, "Ga108": 2.443}, "bond_angles_degrees": [100.3, 102.2, 102.7], "iao_charge": -0.17, "iao_charge_in_the_clean_stack": -0.08}], "distances_across_the_defect_angstrom": {"Ga74–Ga94": 2.41, "Ga77–Ga94": 2.41, "Ga89–Ga94": 2.42, "Ga74–Ga77": 4.01, "Ga89–Ga77": 4.05, "Ga89–Ga74": 4.05}, "new_bonds_angstrom": {"Ga74–Ga94": 2.41, "Ga77–Ga94": 2.41, "Ga89–Ga94": 2.42}, "broken_bonds_angstrom": {"As86–Ga94": 3.79, "Ga94–As98": 3.73, "Ga94–As102": 3.72}, "largest_move_of_a_host_atom_angstrom": {"within 5 Å": 2.48, "beyond": 0.2}, "localised_orbitals": [{"eV": 0.39, "spin": "both", "filling": 1.0, "share_on_the_near_atoms": 0.57, "largest_shares": {"Ga94": 0.11, "Ga77": 0.08, "Ga74": 0.08, "As98": 0.07}}, {"eV": 0.62, "spin": "both", "filling": 1.0, "share_on_the_near_atoms": 0.58, "largest_shares": {"Ga94": 0.11, "As86": 0.11, "Ga89": 0.09, "As102": 0.03}}], "included_correction_for_periodic_images_eV": 0.17, "near_atoms_angstrom": {"Ga94": [-0.02, 0.02, 0.02], "Ga77": [1.52, 1.32, -1.32], "Ga74": [-1.32, -1.52, -1.32], "Ga89": [-1.34, 1.34, 1.55], "As102": [2.61, -0.12, 2.65], "As98": [0.12, -2.61, 2.65], "As86": [2.66, -2.66, 0.1], "As65": [0.07, 2.78, -2.77], "As72": [-2.78, -0.07, -2.77], "As87": [-2.79, 2.78, 0.07], "As85": [2.88, 2.84, 0.03], "As88": [-2.84, -2.88, 0.03], "As70": [2.92, -0.04, -2.83], "As66": [0.04, -2.92, -2.83], "As104": [-2.88, 0.0, 2.91], "As97": [0.0, 2.88, 2.91], "Ga91": [4.18, 1.36, 1.51], "Ga90": [-1.36, -4.18, 1.51], "Ga106": [-1.39, -1.48, 4.19], "Ga109": [1.48, 1.39, 4.19], "Ga62": [1.45, -1.45, -4.19], "Ga76": [4.23, -1.52, -1.35], "Ga78": [1.52, -4.24, -1.35], "Ga108": [4.13, -1.32, 4.14], "Ga110": [1.32, -4.14, 4.14], "Ga92": [4.16, -4.16, 1.34]}}, "change of HSE06's formation energy in a cell of twice the area, eV": 0.22, "higher_forms_without_the_electronic_search": {"r²SCAN": [{"eV_higher": 0.37, "net_spin_moment_mu_B": 0, "new_bonds_angstrom": {"Ga74–Ga77": 2.4, "Ga74–Ga89": 2.39, "Ga74–Ga94": 2.39}, "broken_bonds_angstrom": {"As66–Ga74": 3.83, "As72–Ga74": 3.84, "Ga74–As88": 3.84}}, {"eV_higher": 0.9, "net_spin_moment_mu_B": 0, "new_bonds_angstrom": {"Ga89–Ga94": 2.76}}]}}], "to_add_to_HSE06's_formation_energies_eV": {"with As from GaAs that is in equilibrium with the element Ga": -0.93}, "charges_tried_and_not_held": {"r²SCAN": {"−4": "an electron lay in the stack's own empty states, wholly or in part"}}, "agreement_of_the_functionals": {"formation_energies_of_one_sign": "7 of 7"}, "run_times": ["r²SCAN relaxation in our DFT code, 17 runs (191 to 192 atoms): 116 to 878 s each on 16 vCPUs (AMD EPYC, AMD EPYC 9755, Intel Xeon, Intel Xeon 6975P-C, Intel Xeon Platinum 8488C).", "search of the defect's forms with the learned potential PET-MAD, 2 runs (191 atoms): 143 to 235 s each on 16 vCPUs (Intel Xeon).", "r²SCAN single point with a search for lower states in our DFT code (192 atoms): 127 s on 32 vCPUs (AMD EPYC).", "r²SCAN rough single points on the proposed forms in our DFT code, 8 runs (191 atoms): 184 to 335 s each on 16 vCPUs (AMD EPYC, AMD EPYC 9755, Intel Xeon, Intel Xeon 6975P-C).", "r²SCAN relaxation in our DFT code, 17 runs (191 atoms): 179 to 905 s each on 32 vCPUs (AMD EPYC, AMD EPYC 9755, Intel Xeon).", "r²SCAN relaxation in our DFT code, 47 runs (191 atoms): 12 to 46 s each on one H100.", "relaxations with a learned potential, and not DFT, 14 runs (191 atoms): 3 to 13 s each on one shared H100.", "r²SCAN single point with a search for lower states in our DFT code, 7 runs (191 atoms): 15 to 19 s each on one H100.", "HSE06 relaxation in our DFT code (192 atoms): 215 s on 32 vCPUs (AMD EPYC).", "HSE06 single point with a search for lower states in our DFT code, 18 runs (191 to 192 atoms): 52 to 67 s each on one H100.", "HSE06 relaxation in our DFT code, 19 runs (191 to 383 atoms): 18 to 255 s each on one H100.", "HISS single point with a search for lower states in our DFT code, 8 runs (191 to 192 atoms): 65 to 76 s each on one H100.", "TASK single point with a search for lower states in our DFT code, 7 runs (191 atoms): 15 to 21 s each on one H100.", "TASK single point with a search for lower states in our DFT code (192 atoms): 129 s on 32 vCPUs (AMD EPYC).", "HSE06 relaxation in our DFT code (384 atoms): 46 s on one H200."]}